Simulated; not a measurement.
{"formula": "LiAc2RhO6", "space_group": "C2/m", "property": "orbital make-up of the electronic states", "method": {"name": "r²SCAN, with Löwdin's projections of the states", "program": "our DFT code", "known_error": "In our tests on 61 crystals, our DFT code and VASP agreed within 0.05 eV on a centre and 1 point on a share nine times in ten, but another choice of orbitals often changes a share by 10 to 60% of itself, and typically moves a centre by 0.1 eV, or by 0.3 for an early metal's d and 0.7 for a metal's p."}, "notes": ["Our DFT code projects the states on free atoms' orbitals, made orthogonal by Löwdin's method, and our own script averages over energy, so counts and shares are approximate.", "A shell's centre is the mean energy of the middle 80% of its filled states, over all its element's atoms, and its marks are the means around their 10% and 90% points. Its count includes its share of the bonds, so a formally empty shell has one too.", "What a shell has below the lowest energy that is counted, as in the 2s bands of N, O and F, is left out, so its count can be short.", "Energies are from the Fermi level, and states are counted down to −12 eV. A shell may have gaps between its marks, so its centre is a mean and needn't be a level. Weight in a distant band can pull a mark far out, and the centre too.", "Densities of states are of both spins, and are converged to about 5%, except beside narrow peaks and in dips. Those at the Fermi level are averaged over about 0.1 eV, so beside a steep edge they take in its tail.", "The rest of the states lies in shells that aren't named, such as most elements' outer s, or in no orbital, as between the atoms. Most metals' empty p shells aren't projected on, so their neighbours' counts and shares take in part of that weight.", "The d shell of Ac is wide enough to take in part of the neighbours' states, so its weight in the filled states and at the Fermi level can be too high.", "The f shell of Ac is empty in the free atom, so its count is mixed in from other states, and its weight in the filled states and at the Fermi level depends much on the projection.", "The values leave out spin–orbit coupling.", "The remaining notes are on the crystal's structure and ground state.", "Without a U, r²SCAN can turn an insulating oxide or halide with moments into a metal.", "The magnetic orders were compared without spin–orbit coupling, which is strong on Rh, and can change which is lowest.", "r²SCAN can give a metal moments that are too large, or that the real one lacks, and can choose the wrong order."], "values": {"filled_shells": {"Rh 4d": {"electrons_per_atom": 6.6, "centre_eV": -4.44, "lower_mark_eV": -6.1, "upper_mark_eV": -0.5}, "Ac 6d": {"electrons_per_atom": 1.0, "centre_eV": -3.38, "lower_mark_eV": -5.7, "upper_mark_eV": -1.3}, "Ac 5f": {"electrons_per_atom": 0.4, "centre_eV": -3.02, "lower_mark_eV": -5.4, "upper_mark_eV": -1.3}, "O 2p": {"electrons_per_atom": 4.8, "centre_eV": -2.89, "lower_mark_eV": -5.5, "upper_mark_eV": -1.2}}, "states_at_the_fermi_level_per_eV_per_atom": 0.34, "mean_states_per_eV_per_atom_in_ranges_from_the_fermi_level": {"−1.5 to 0 eV": 0.42, "−0.3 to 0 eV": 0.27, "0 to 0.3 eV": 0.47, "0 to 1.5 eV": 0.13}, "shares_at_the_fermi_level_percent": {"Rh 4d": 49, "O 2p": 42, "Ac 6d": 4, "Ac 5f": 1, "the rest": 3}, "states_at_the_fermi_level_per_eV_per_atom_of_its_element": {"Rh 4d": 1.69, "Ac 6d": 0.076, "Ac 5f": 0.022, "O 2p": 0.24}}, "structure": {"cell": {"a": 9.715, "b": 5.574, "c": 5.667, "beta": 125.56}, "sites": [["Li", "2a", 0, 0, 0], ["Rh", "2d", 0, 0.5, 0.5], ["Ac", "4i", 0.2504, 0, 0.7492], ["O", "4i", 0.2564, 0, 0.2051], ["O", "8j", 0.0266, 0.2553, 0.2839]], "relaxed_in": "r²SCAN", "starting_structure": "a calculated one from the Alexandria database"}, "ground_state": {"method": "r²SCAN", "program": "our DFT code", "energy_above_hull_meV_per_atom": 0, "magnetic_order": "ferromagnetic"}, "notes_on_the_results": {"notes": ["Within 1.5 eV of the Fermi level the density of states, per eV and atom and averaged over about 0.1 eV, is highest (0.95) at the lower end of that range. Within 1.5 eV of the Fermi level it is lowest (0.000) at the upper end of that range.", "The remaining notes are on the crystal's structure and ground state.", "The crystal's relaxation began in space group P2_1/c with 20 atoms in the primitive cell, and ended within 0.03 Å of the higher symmetry of space group C2/m."]}, "run_times": {"this_property": ["Our DFT code, r²SCAN single point with density of states (20 atoms, 210 k-points, 1,296-point k-mesh for the density of states, spin-polarised): 2.2 min on 16 vCPUs (AMD EPYC)."]}}